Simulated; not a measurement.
{"film": "amorphous In–Ga oxide (In:Ga = 1:1)", "defect": "an added O₂ molecule", "series": "O₂ molecules in amorphous In–Ga oxide (In:Ga = 1:1), from site to site", "method": "Plane-wave PAW DFT in our DFT code, at the one k-point (¼, ¼, ¼) and at the film's own fixed lattice. r²SCAN found the structures, with the middle of a smooth cutoff at 330 eV in the searches and then at 540 eV. HSE06, DD-PBE0 and HISS are single points at those structures, at 510 eV. DD-PBE0 has 1/ε∞ = 0.275 of exact exchange, by the film's calculated ε∞, and HISS is a double range-separated hybrid. An even number of electrons was relaxed without spin, and then tested for a lower magnetic state in r²SCAN, but not in the hybrids. \"HSE06, relaxed\" is no single point, but has each structure converged again in HSE06. At each charge DFT relaxed starting structures about the site. Where a first round of those gave a form of the wanted sort, with an even number of electrons, a learned potential proposed more. The lowest form of that sort was taken, which needn't be the lowest in the cell. Where hops were searched, it then settled, step by step, into any lower minimum that it reaches with its charge kept, either over less than 0.2 eV or, if that minimum is no hop away, by a way no higher than its lowest hop. The film wasn't annealed about it. The two added O stay bonded: as a molecule at 0, a superoxide at −1 and a peroxide at −2. Unlike other even forms, the molecule was relaxed with spin, as a triplet, and has to keep at least 1.4 of its spin of 2 on its own atoms. Two separate added O may lie lower, and so may the charge −4, as two oxide ions. The first starts lay within about 3.5 Å of the chosen O, and were followed wherever they relaxed to. No dispersion correction was added, which would lower a molecule's energy in the film. Its turning and rattling are treated as harmonic vibrations, which is crude in a wide void. A formation energy has the Fermi level at the same method's conduction edge, counts O from ½O₂ at rest, and has Kumagai and Oba's correction for a charge's images. A level (q/q′) is the Fermi level at which those charges' lowest forms tie. Unless they say otherwise, levels are counted from the same method's conduction edge in the perfect cell, with its atoms at rest, so a positive one is in the band. The valence edge is that cell's highest filled level, and a level under it means that the holes would rather be in the band. Two charges' forms may lie at different places, and what is calculated from both then includes the energy of that move. The edges are from a 2×2×2 mesh through Γ. Electrons that spread over more than a quarter of the atoms are the band's, and give no value. Atoms' charges and spins, lengths and harmonic wavenumbers are r²SCAN's, the last with all but the defect's own atoms held. A free energy adds the ideal gases, those atoms' modes and an O₂'s spin states, less the chosen O's three modes for each O of the film that those atoms include or replace, and no other change in the film's vibrations or edges. To see whether the glass itself had relaxed, each of r²SCAN's forms was undone and relaxed, which can miss a gain. A form one hop away wasn't, and may include one. It's the end of a hop that was recorded, and others may end lower. In, Ga and Zn count as bonded to O, F or N within 2.65, 2.35 and 2.5 Å, and to Cl within 0.35 more. Two anions are bonded within 2.1 Å, or 2.3 with Cl. A metal's count of O leaves out an added O₂. Its bond to O is broken or made if it passes that length by 0.15 Å on both sides. Coordinates are in Å from the middle of the defect's anions, or from the O that has most of a lone hole, as are a form's distances to the chosen site and to other forms. The film's change leaves out any atom that is added or taken out, with its bonds.", "film's_making": "The film is modelled by 8 cubic, periodic and stoichiometric cells of 180 atoms, with no surface and no hydrogen of their own. A learned potential cooled each from a melt, at 10 K/ps from 1,900 to 700 K, at no pressure. r²SCAN relaxed the cells to zero pressure, though a cube keeps a shear stress of about 1 GPa, and aged them: it put a vacancy (neutral, and +2) or a proton at each O, or a hydride beside each metal atom, relaxed, undid that and relaxed again, and kept any form that was over 0.04 eV lower with no O–O or metal–metal bond. A wider search can still find lower ones. A sputtered or ALD film isn't made so, and its structure may differ.", "known_errors": "At 30 sites of ten such defects in three compositions, r²SCAN's search was repeated with up to twice the starts and other random shakes. Of their 55 forms, 51 kept their energy within 0.05 eV. The other four differed by 0.3 to 0.5 eV (20 to 35% of r²SCAN's mean gap), two each way, so a search can miss a lower form. In cells four times as large, relaxed again in r²SCAN at the lower cutoff and with no new search, 55 formation energies moved by 0.13 eV, and 39 levels by 0.12 (root mean squares; both about 9% of that gap). Those of charged added O, of two holes and of two trapped electrons moved by up to 0.5. At the same structures, 16 r²SCAN levels differed in VASP by 0.04 eV, and 47 formation energies by 0.08 (root mean squares; 3 and 6% of that gap). From each method's conduction edge, 27 two-electron levels of added O, and of N, F or Cl in an O's place, lay on average 0.60 eV higher in r²SCAN than in the RPA with G₀W₀'s edge, and 0.42 higher in HSE06 (20 and 14% of G₀W₀'s gap). DD-PBE0's and HISS's differed from the RPA's by 2 and 4% of it (root mean squares).", "lab_check": "No energy or level of this defect in an amorphous film was compared with a measurement, so those and their trends with composition are unchecked. We found no sound measured energy of a peroxide of In, Ga or Zn. In crystals, the enthalpies of making Li₂O₂, SrO₂ and BaO₂ from their metals' oxides and O₂ were compared with measured ones, at 298 K and with r²SCAN's harmonic modes. HSE06's were too high by 0.29 eV for each added O (a root mean square; 49% of their size), which misses our bar of 0.2 eV, DD-PBE0's by 49%, HISS's by 41% and r²SCAN's by 27%. HSE06's changes between metals were off by 17% of the measured changes, within our bar of 50%. HSE06's gap of amorphous InGaZnO₄ is 21% under measured ones, and DD-PBE0's and HISS's are 8 to 9% over.", "cell": {"atoms": "In36 Ga36 O108", "side_Å": 13.16, "film's_density_g/cm³": 6.02}, "site": "cell 8, site 135, an O that was chosen beside its cell's widest void", "cell's_gap_eV": {"r²SCAN": 1.48, "HSE06": 2.55, "DD-PBE0": 3.5, "HISS": 3.57, "HSE06, relaxed": 2.63}, "calculated_static_permittivity_in_the_correction": 12.9, "charges": [{"charge": "0", "starting_structures": "28, of which 7 shared their charge with a band, or had another spin on the molecule", "it_is": "a triplet O₂ molecule", "bonds": ["O–O at 1.214 Å"], "its_anions": [{"atom": "O", "its_metals_(and_how_many_O_each_has)": "none", "Bader_charge_e": -0.1, "spin": 0.87}, {"atom": "O", "its_metals_(and_how_many_O_each_has)": "none", "Bader_charge_e": -0.09, "spin": 0.87}], "from_the_chosen_site_Å": 2.03, "film's_change": {"furthest_move": "O by 0.52 Å", "move_over_0.5_Å": "1 O"}, "atoms_within_3.5_Å_xyz": "O 0.59 -0.14 -0.04; O -0.59 0.14 0.04; O -0.06 -2.31 1.00; O 0.46 2.18 1.30; O -1.23 -0.39 -2.40; Ga -0.79 1.38 -2.23; O 1.06 1.73 -2.05; In -1.83 -2.28 -0.02; Ga -1.31 2.60 0.77; O -1.50 2.47 -1.01; O -0.37 -0.06 3.05; O -2.77 -0.79 1.10; O 2.97 0.93 -0.14; Ga 1.60 -2.65 0.35; In 2.44 0.03 -2.04; O 2.59 -1.77 -0.95; In 1.88 2.70 -0.15; Ga 0.29 -1.81 2.79; Ga 0.72 1.43 2.97", "its_own_atoms'_wavenumbers_cm⁻¹": [1495, 261, 256, 190, 156, 133], "formation_energy_eV": {"r²SCAN": 1.35, "HSE06": 1.79, "DD-PBE0": 1.76, "HISS": 1.63, "HSE06, relaxed": 1.78}, "to_add_for_a_free_energy_eV": {"against": "0.2 bar of O₂", "100 °C": 0.67, "250 °C": 0.92}}, {"charge": "−1", "starting_structures": "14, of which 1 shared their charge with a band, or had another spin on the molecule", "it_is": "a superoxide ion", "bonds": ["O–O at 1.321 Å"], "its_anions": [{"atom": "O", "its_metals_(and_how_many_O_each_has)": "Ga at 2.31 Å (4 O), In at 2.43 Å (5 O)", "Bader_charge_e": -0.33, "spin": 0.53}, {"atom": "O", "its_metals_(and_how_many_O_each_has)": "Ga at 2.13 Å (4 O), In at 2.27 Å (5 O)", "Bader_charge_e": -0.51, "spin": 0.35}], "from_the_chosen_site_Å": 1.98, "film's_change": {"furthest_move": "O by 0.75 Å", "move_over_0.5_Å": "2 O"}, "atoms_within_3.5_Å_xyz": "O -0.58 0.28 0.16; O 0.58 -0.28 -0.16; Ga -0.89 1.80 -1.56; Ga 1.38 -1.98 0.85; O -1.45 0.13 -2.11; In -1.93 -1.68 0.59; O -0.25 -2.02 1.69; In 2.31 0.49 -1.39; O 0.93 2.25 -1.44; O 0.26 2.48 1.81; O 2.80 -1.27 -0.23; O -0.86 -2.82 -0.92; In -0.35 -1.71 -2.66; O 2.85 1.47 0.47; O 1.25 -0.33 -3.01; O -2.92 -0.22 1.70; O -1.73 2.90 -0.43; O 2.00 -1.32 2.46", "its_own_atoms'_wavenumbers_cm⁻¹": [1163, 501, 294, 277, 220, 153], "highest_filled_Kohn–Sham_level,_where_it's_over_the_valence_edge_and_lies_at_the_defect,_from_the_conduction_edge_eV": {"r²SCAN": -1.19, "HSE06": -2.34, "DD-PBE0": -3.29, "HSE06, relaxed": -2.21}, "formation_energy_eV": {"r²SCAN": 0.69, "HSE06": 0.89, "DD-PBE0": 0.44, "HISS": 0.21, "HSE06, relaxed": 0.84}, "of_which_the_images'_correction_in_r²SCAN_eV": 0.09, "to_add_for_a_free_energy_eV": {"against": "0.2 bar of O₂", "100 °C": 0.72}}, {"charge": "−2", "starting_structures": "40", "it_is": "a peroxide ion", "bonds": ["O–O at 1.476 Å"], "its_anions": [{"atom": "O", "its_metals_(and_how_many_O_each_has)": "Ga at 2.02 Å (4 O), In at 2.27 Å (5 O), In at 2.36 Å (6 O)", "Bader_charge_e": -0.78}, {"atom": "O", "its_metals_(and_how_many_O_each_has)": "Ga at 2.07 Å (4 O), In at 2.27 Å (5 O)", "Bader_charge_e": -0.67}], "from_the_chosen_site_Å": 2.03, "film's_change": {"furthest_move": "O by 0.83 Å", "move_over_0.5_Å": "2 O", "bonds_made": "1 Ga–O"}, "its_own_atoms'_wavenumbers_cm⁻¹": [891, 502, 399, 363, 312, 254], "highest_filled_Kohn–Sham_level,_where_it's_over_the_valence_edge_and_lies_at_the_defect,_from_the_conduction_edge_eV": {"r²SCAN": -0.89, "HSE06": -2.0, "DD-PBE0": -2.96, "HISS": -3.07, "HSE06, relaxed": -1.93}, "formation_energy_eV": {"r²SCAN": 0.19, "HSE06": 0.22, "DD-PBE0": -0.62, "HISS": -0.84, "HSE06, relaxed": 0.13}, "of_which_the_images'_correction_in_r²SCAN_eV": 0.38, "to_add_for_a_free_energy_eV": {"against": "0.2 bar of O₂", "100 °C": 0.78}}], "between_the_charges'_forms_in_r²SCAN_Å": {"0 and −1": 0.8, "0 and −2": 1.1, "−1 and −2": 0.3}, "levels_from_the_conduction_edge_eV": {"(0/−2)": {"r²SCAN": -0.58, "HSE06": -0.79, "DD-PBE0": -1.19, "HISS": -1.24, "HSE06, relaxed": -0.83}, "(0/−1)": {"r²SCAN": -0.65, "HSE06": -0.91, "DD-PBE0": -1.32, "HISS": -1.43, "HSE06, relaxed": -0.94}, "(−1/−2)": {"r²SCAN": -0.5, "HSE06": -0.66, "DD-PBE0": -1.06, "HISS": -1.05, "HSE06, relaxed": -0.71}}, "correlation_energy_U,_the_second_electron's_level_less_the_first's_eV": {"r²SCAN": 0.15, "HSE06": 0.25, "DD-PBE0": 0.26, "HISS": 0.38, "HSE06, relaxed": 0.23}, "stablest_of_these_charges_at_the_conduction_edge,_before_any_hop": {"r²SCAN": "−2", "HSE06": "−2", "DD-PBE0": "−2", "HISS": "−2", "HSE06, relaxed": "−2"}, "those_methods_agree_on_it": true, "note_on_the_runs": "A run of rough relaxations has up to four, with the time of all and the steps of the longest.", "run_times": ["rough r²SCAN relaxations of a search, in our DFT code, 8 runs (180 to 182 atoms): 45 to 5,420 s each on 8 vCPUs (AMD EPYC, Intel Xeon).", "rough r²SCAN relaxations of a search, in our DFT code, 27 runs (180 to 182 atoms): 92 to 2,316 s each on 4 vCPUs (AMD EPYC, Intel Xeon).", "relaxations with a learned potential, and not DFT, 2 runs (182 atoms): 8 s each on one shared H100.", "r²SCAN relaxation and single point, in our DFT code (182 atoms): 1,192 s on 16 vCPUs (Intel Xeon).", "single points in HSE06, DD-PBE0, HISS, with the search for lower states, in our DFT code, 3 runs (182 atoms): 38 to 367 s each on one H100.", "HSE06 relaxation and single point, in our DFT code, 3 runs (182 atoms): 23 to 72 s each on one H100.", "r²SCAN force constants by finite differences, in our DFT code, 4 runs (180 to 182 atoms): 317 to 1,355 s each on 8 vCPUs (AMD EPYC, Intel Xeon).", "r²SCAN relaxation and single point, in our DFT code, 2 runs (182 atoms): 219 to 522 s each on 8 vCPUs (AMD EPYC, Intel Xeon).", "the molecule O₂ in each method, in our DFT code (2 atoms): 256 s on 8 vCPUs (AMD EPYC).", "r²SCAN relaxation and single point, in our DFT code (180 atoms): 12 s on one H200.", "single points in HSE06, DD-PBE0, HISS, with the search for lower states, in our DFT code (180 atoms): 46 s on one H200.", "HSE06 relaxation and single point, in our DFT code (180 atoms): 25 s on one H200.", "single points in r²SCAN, HSE06, DD-PBE0, HISS, with the search for lower states, in our DFT code (180 atoms): 130 s on one H200.", "single points in HSE06, with the search for lower states, in our DFT code (180 atoms): 44 s on one H200."]}